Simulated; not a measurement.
{"formula": "LaSc3", "space_group": "P-6m2", "property": "magnetic ordering temperature, exchange couplings and magnons", "method": {"name": "r²SCAN linear response, with a classical Monte Carlo", "program": "The DFT code and UppASD 6.0.2"}, "notes": ["The spins are turned slightly, with all the electrons free to relax, and the energy is mapped on E = −Σ J e·e over pairs of unit vectors, so a positive J favours parallel spins.", "The response is on a k-mesh of 675 points, with 92 empty bands and a smearing of 0.1 eV.", "The Curie–Weiss temperature is much rougher than an ordering temperature, and can have the wrong sign where couplings compete.", "A coupling's neighbours are the number of such pairs that an atom of its first site has, on average.", "An element's sites are numbered as they come in the structure.", "The remaining notes are on the crystal's structure and ground state.", "r²SCAN can give a metal moments that are too large, or that the real one lacks, and can choose the wrong order."], "caution": "Some of these results are doubtful; see the notes after them.", "values": {"neel_temperature_K": 144, "mean_field_temperature_K": 209, "curie_weiss_temperature_K": 74, "model_keeps_the_order": true, "magnon_bandwidth_meV": 209, "fastest_magnon_speed_km_per_s": 29, "slowest_magnon_speed_km_per_s": 24, "mean_spins_with_what_they_induce_μB": {"Sc2": 0.72}, "chief_couplings": [{"pair": "Sc2–Sc2", "distance_Å": 3.41, "neighbours": 6, "spins": "parallel", "J_meV": 5.7}, {"pair": "Sc2–Sc2", "distance_Å": 5.08, "neighbours": 1, "spins": "opposed", "J_meV": -14.5}, {"pair": "Sc2–Sc2", "distance_Å": 5.91, "neighbours": 6, "spins": "parallel", "J_meV": 0.33}, {"pair": "Sc2–Sc2", "distance_Å": 5.94, "neighbours": 1, "spins": "parallel", "J_meV": 2.5}, {"pair": "Sc2–Sc2", "distance_Å": 6.12, "neighbours": 6, "spins": "opposed", "J_meV": -0.32}, {"pair": "Sc2–Sc2", "distance_Å": 6.85, "neighbours": 6, "spins": "parallel", "J_meV": -0.46}]}, "structure": {"cell": {"a": 3.412, "c": 11.015}, "sites": [["La", "1a", 0, 0, 0], ["Sc", "1b", 0, 0, 0.5], ["Sc", "2h", "1/3", "2/3", 0.2694]], "relaxed_in": "r²SCAN", "starting_structure": "a calculated one from the Alexandria database"}, "ground_state": {"method": "r²SCAN", "program": "dft", "energy_above_hull_meV_per_atom": 87, "magnetic_order": "antiferromagnetic"}, "notes_on_the_results": {"notes": ["In this calculation it is a metal. The moment on La (0.18 μB) counts as induced, and not as a spin.", "All of one atom's couplings add up to: Sc2 +54.0 meV. In such a sum each counts as positive where it favours this order. The model fades them out between 7 and 14 Å, and each sum is of the faded ones, though the chief couplings are given whole. In the model, parallel spins lie 17 meV per spin above this order, with the structure held.", "In the model this order is stable against every small turn, so no spiral, canting or other order lies lower.", "Moments this small change their size as they turn, which the model leaves out, so the temperatures may be wrong by a factor of two or more.", "The magnons are from linear spin-wave theory without anisotropy. The higher magnons would be broadened by the electrons' spin flips. The model holds these small moments at a fixed size, so its magnons may be far off."]}, "run_times": {"this_property": ["r²SCAN single point (8 atoms, 128 k-points, spin-polarised, light settings): 20 s on 4 vCPUs (AMD EPYC).", "r²SCAN single point with exchange couplings (8 atoms, 675 k-points, spin-polarised): 20 min on 16 vCPUs (AMD EPYC).", "UppASD, classical Heisenberg Monte Carlo temperature scan with the model's ground state and spin waves (4 spins and 416 couplings per cell, supercells of some thousands of spins): 40 s on 16 vCPUs (AMD EPYC).", "Together these used 5.5 vCPU-hours."]}}